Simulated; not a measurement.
{"title": "The binding of Si–H pairs in Cu", "host": {"structure": "face-centred cubic", "space_group": "Fm-3m (225)", "sites_in_the_supercell": 108, "its_shortest_side_Å": 10.7}, "method": "Plane-wave PAW DFT in VASP 6.6.1, at 0 K and with no zero-point energy, in one periodic supercell of the ideal crystal. The learned potential PET-MAD proposed starts, and r²SCAN relaxed them. PBEsol and RPBE are single points on those structures, scaled to each one's own volume, and might themselves prefer others. All three share r²SCAN's corrections for a denser k-mesh and for elastic images. Relaxations were at a fixed lattice, at 420 eV on a 2×2×2 shifted mesh. The pairs' began shaken, and any symmetry that they nearly ended with was then made exact. The guests' values are from final single points at 500 eV, on a 4×4×4 shifted mesh, with Gaussian smearing of 0.2 eV extrapolated to none. The denser mesh is 6×6×6 shifted, with r²SCAN's density held, so VASP warns of its stress and forces, which aren't used. The potential relaxed 33 placings of the pair, and r²SCAN 4 of those: the nearest few, and the potential's lowest. So a lower form, or a bound one further apart, can have been missed. Of the forms that the potential's lowest led to, 1 lay over 0.12 eV above r²SCAN's lowest at the relaxations' settings, and went no further. Sites are compared without the correction for images, with a replaced atom going to the bulk. No run with a guest had spin.", "definitions": "A binding energy is the total energy of the two lone guests' cells, less that of the pair's cell and the perfect one, so it's positive where they attract. It's corrected for each cell's elastic energy with its periodic images, by point dipoles in an anisotropic continuum, from r²SCAN's stresses and stiffness in all three methods. Each guest is on the site that r²SCAN found lowest for it alone, of those listed as tried, and may shift in a pair. Only the lowest place of each sort is given, and another, such as a second kind of void, can lie within 0.03 eV. The host lacks only the atoms that the guests replace. No further vacancy, antisite or third guest takes part, and nothing precipitates, though any of those may lie far lower. Spins are collinear, with no spin–orbit coupling. A relaxation volume is that by which the free crystal would swell, and a moment is that in the atom's own sphere. A guest's neighbours are the host's atoms up to 0.35 Å beyond its nearest. A lone guest's offset of under 0.1 Å from its site may only be left from a shaken start.", "lab_check": "Pairs of a substitutional and an interstitial guest missed our mark against measurements. For O with Ti, V and Ta in Nb, r²SCAN binds too weakly by 0.19, 0.14 and 0.24 eV (27, 25 and 80%), so its mean error is 37% of their mean binding, where the mark was 30%. The signs and the order are right. Those measurements (Lauf and Altstetter, Acta Metall. 27, 1979) rest on a model of trapping in alloys of a few per cent. No other host, and no interstitial but O, was checked.", "known_errors": "The cell's size is probably the largest error. Going from 108 to 256 atoms moved r²SCAN's binding energy of the closest pair by 0.004 eV (2%) for Al–Al in Cu and 0.005 (10%) for Cu–Cu in Al, but by 0.08 (48%) for Ti–O in Al, whose greatest fell by 0.06 (60%). So one of under about 0.1 eV may be the cell's, even where the methods agree. Relaxing at the coarser settings can leave 0.02 eV, which is 20% of a weak binding of 0.1 eV. In five cases, denser meshes moved r²SCAN's by up to 0.024 eV (at most 14% of a case's largest), and the other two methods', with the shared correction, by up to 0.04 (at most 42%). In two, a higher cutoff with harder datasets moved them by up to 0.008 eV (5%). Those tests moved a lone guest's relaxation volume by up to 1.3 Å³ (20%). A harder search with the same potential, from another seed, found no lower pair in 6 of 6 cases. All these tests were in Al or Cu, but for one of the self-consistent mesh in Mo. Halving the smearing moves a binding energy by 0.005 eV on average (5% of a weak one), and by up to 0.025. No second code has repeated these values.", "host's_volume_per_atom_Å³": {"r²SCAN": 11.39, "PBEsol": 11.31, "RPBE": 12.41}, "lone_guests_in_r²SCAN": {"Si": {"site": "in place of Cu", "neighbours_Å": "12 Cu at 2.52", "off_its_site_Å": 0.0, "Bader_charge": 0.11, "principal_elastic_dipoles_eV": [0.8, 0.8, 0.8]}, "H": {"site": "between the sites", "other_sites_tried_eV_above_it": {"off-centre in a vacancy of Cu": 0.87}, "neighbours_Å": "6 Cu at 1.83", "Bader_charge": -0.28, "relaxation_volume_Å³": 2.7, "principal_elastic_dipoles_eV": [2.7, 2.7, 2.7]}}, "pairs": [{"distance_Å": 2.19, "binding_energy_eV": {"r²SCAN": -0.369, "PBEsol": -0.342, "RPBE": -0.284}, "of_which_the_corrections_eV": {"for_images": 0.002, "to_the_densest_mesh": 0.032}, "r²SCAN": {"shared_neighbours": 4, "change_in_relaxation_volume_Å³": 0.5, "host's_largest_move_Å": 0.11, "Si": {"neighbours_Å": "4 Cu at 2.45, 4 Cu at 2.51, 4 Cu at 2.66", "off_its_site_Å": 0.15, "Bader_charge": 0.15}, "H": {"neighbours_Å": "1 Cu at 1.65, 4 Cu at 1.83", "Bader_charge": -0.28}}}, {"distance_Å": 3.16, "binding_energy_eV": {"r²SCAN": -0.022, "PBEsol": -0.026, "RPBE": -0.011}, "of_which_the_corrections_eV": {"for_images": 0.001, "to_the_densest_mesh": 0.018}, "r²SCAN": {"shared_neighbours": 3, "host's_largest_move_Å": 0.04, "Si": {"neighbours_Å": "3 Cu at 2.49, 6 Cu at 2.52, 3 Cu at 2.55", "off_its_site_Å": 0.04, "Bader_charge": 0.09}, "H": {"neighbours_Å": "3 Cu at 1.82, 3 Cu at 1.84", "Bader_charge": -0.28}}}, {"distance_Å": 3.99, "binding_energy_eV": {"r²SCAN": -0.005, "PBEsol": -0.007, "RPBE": 0.001}, "of_which_the_corrections_eV": {"for_images": 0.001, "to_the_densest_mesh": 0.017}, "r²SCAN": {"shared_neighbours": 1, "change_in_relaxation_volume_Å³": -0.2, "host's_largest_move_Å": 0.06, "Si": {"neighbours_Å": "1 Cu at 2.50, 2 Cu at 2.51, 6 Cu at 2.52, 1 Cu at 2.53, 2 Cu at 2.54", "off_its_site_Å": 0.02, "Bader_charge": 0.11}, "H": {"neighbours_Å": "3 Cu at 1.82, 2 Cu at 1.83, 1 Cu at 1.85", "Bader_charge": -0.28}}}], "greatest_binding_energy_of_these_eV": {"r²SCAN": -0.005, "PBEsol": -0.007, "RPBE": 0.001}, "the_methods'_agreement": {"the_closest_form": "repels in r²SCAN, PBEsol and RPBE", "each_method's_lowest_form": "is within 0.02 eV of no binding in r²SCAN, PBEsol and RPBE", "methods_that_prefer_another_form_than_r²SCAN's_by_over_0.02_eV": "none"}, "atoms_near_r²SCAN's_lowest_pair_Å": "Si 0.00 0.00 0.00; H -3.56 0.00 -1.80; Cu -3.60 0.00 0.03; Cu -3.57 1.82 -1.80; Cu -3.57 -1.82 -1.80; Cu -1.74 0.00 -1.79; Cu -3.57 0.00 -3.63; Cu -5.41 0.00 -1.81; Cu 1.78 0.00 1.77; Cu -1.78 0.00 1.77; Cu 1.77 1.78 -0.01; Cu 0.00 1.78 1.77; Cu 1.77 -1.78 -0.01; Cu 0.00 -1.78 1.77; Cu -1.77 1.79 0.00; Cu -1.77 -1.79 0.00; Cu 1.78 0.00 -1.80; Cu 0.00 1.79 -1.80; Cu 0.00 -1.79 -1.80; Cu -1.78 1.80 -3.60; Cu -1.78 -1.80 -3.60; Cu -5.37 1.80 -3.60; Cu -5.37 -1.80 -3.60; Cu -5.38 1.81 -0.01; Cu -5.38 -1.81 -0.01", "run_times": ["a reference's energy against its size, by r²SCAN in VASP (1 atoms): 138 s on 32 vCPUs (AMD EPYC).", "a reference's energy against its size, by PBEsol in VASP (1 atoms): 50 s on 32 vCPUs (AMD EPYC).", "a reference's energy against its size, by RPBE in VASP (1 atoms): 55 s on 32 vCPUs (AMD EPYC).", "a relaxation by r²SCAN at the quick settings, in VASP, 11 runs (108 to 109 atoms): 539 to 2,430 s each on 32 vCPUs (AMD EPYC, Intel Xeon).", "the strained host, for its stiffness, by r²SCAN in VASP, 6 runs (1 atoms): 391 to 592 s each on 32 vCPUs (AMD EPYC).", "tests of the perfect cell for a distortion and a moment, by r²SCAN in VASP (108 atoms): 4,659 s on 32 vCPUs (AMD EPYC).", "a single point by r²SCAN at the final settings, and on a denser mesh with its density held, in VASP, 7 runs (108 to 109 atoms): 1,331 to 9,430 s each on 32 vCPUs (AMD EPYC, Intel Xeon).", "a search with the learned potential PET-MAD, 6 runs: 33 to 223 s each on 8 vCPUs (AMD EPYC, Intel Xeon).", "a single point by PBEsol at the final settings, in VASP, 6 runs (108 to 109 atoms): 366 to 2,136 s each on 32 vCPUs (AMD EPYC, Intel Xeon).", "a single point by RPBE at the final settings, in VASP, 6 runs (108 to 109 atoms): 449 to 1,801 s each on 32 vCPUs (AMD EPYC, Intel Xeon)."]}